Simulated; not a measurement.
{"formula": "Ba3Ge2N2", "space_group": "P2_1/m", "property": "optical response and colour of a metal", "method": {"name": "r²SCAN+rVV10", "program": "dft", "known_error": "In our tests on 21 metals, its reflectance near 633 nm missed the measured one by 4 percentage points in the median, but by 19 to 28 in copper, TiN and AuAl₂, and in an earlier test by 38 in VN."}, "notes": ["The spectrum is that of independent particles, without local fields or spin–orbit coupling. The free electrons' damping isn't calculated, but taken as 0.1 eV. The transitions between bands are smeared by 0.1 eV, and their lifetimes, which would smooth peaks and dips, are left out.", "A reflectance is a flat surface's at normal incidence, and the colour is that of its mirror reflection in daylight. They and ε are means over polarisations. The film is free-standing and has that mean ε, and the sunlight is AM1.5G. The sphere is far smaller than the wavelength, and a value for a range is a mean over photon energy.", "The lowest plasmon is taken as the first energy at which ε₁ rises through zero with an ε₂ under 2, or under 5 if that zero is sharp. The strongest peak of energy loss can lie far higher. Over 8 eV ε₁ often grazes zero, so the plasmon can be many eV wide, and another zero could have counted. Its energy hasn't been tested against measurement."], "caution": "Some of these results are doubtful; see the notes after them.", "structure": {"cell": {"a": 9.628, "b": 4.016, "c": 10.111, "beta": 113.67}, "sites": [["Ba", "2e", 0.0284, 0.25, 0.1738], ["Ba", "2e", 0.6158, 0.25, 0.8571], ["Ba", "2e", 0.8129, 0.25, 0.4414], ["Ge", "2e", 0.2469, 0.25, 0.8468], ["Ge", "2e", 0.4222, 0.25, 0.4453], ["N", "2e", 0.0702, 0.25, 0.6756], ["N", "2e", 0.1809, 0.25, -0.0016]], "relaxed_in": "r²SCAN+rVV10", "starting_structure": "a measured one from the Crystallography Open Database"}, "values": {"unscreened_plasma_energy_of_free_electrons_eV": 1.97, "least_unscreened_plasma_energy_over_polarisations_eV": 0.41, "polarisation_of_plasmon_and_onset": "in the direction in which the crystal conducts best", "lowest_plasmon_eV": 10.55, "interband_onset_eV": null, "reflectance_percent": {"450 nm": 32, "550 nm": 34, "633 nm": 33, "650 nm": 32}, "permittivity_at_633_nm": {"ε1": 11, "ε2": 6.7}, "interband_ε2": {"0.5 eV": 1.0, "0.75 eV": 0.25, "1 eV": 1.1, "1.25 eV": 1.8, "1.5 eV": 2.3, "2 eV": 7.2, "3 eV": 7.1, "5 eV": 5.7}, "colour_CIELAB": {"L*": 64, "a*": -1, "b*": 3, "C*": 3}, "sunlight_absorbed_by_an_opaque_piece_percent": 69, "daylight_through_a_10_nm_film_percent": 47, "width_of_hyperbolic_range_eV": 0.6, "absorption_of_a_small_sphere_in_water_um2_per_um3": {"400 to 700 nm": 12, "700 to 1350 nm": 4.0}, "mean_interband_ε2_from_800_to_2500_nm": 1.2}, "ground_state": {"method": "r²SCAN+rVV10", "program": "dft", "energy_above_hull_meV_per_atom": 0, "magnetic_order": "none"}, "notes_on_the_results": {"notes": ["The free electrons' plasma energy is 1.97 eV (3.3 along b, 0.6 at 52° from c and 0.4 at 28° from a). The plasmon is given for light polarised in the direction in which the crystal conducts best. That polarisation's ε₁ first rises through zero at 1.06 eV, but with an ε₂ of 2.2 that is too damped to count as a plasmon. With such a loss a zero counts only if its width is under a fifth of its energy, and this one's is 0.25 eV, which depends on the assumed damping. The lowest zero that is sharp, or has little loss, is the plasmon at 10.55 eV.", "Up to 8 eV, the mean ε₂ of the transitions between bands has local peaks of 8.2 at 2.2 eV and 7.5 at 3.6 eV. For light polarised in the direction in which the crystal conducts best, the ε₂ of the transitions between bands is already over 1 at 0.3 eV, the lowest energy that is looked at, so no onset is given. But it falls under 1 higher up. Counting only energies below 5 eV, it stays there longest from 0.44 eV, and that stretch ends at 0.93 eV. A clear window, in which it stays under 1 just above the plasmon, is looked for only where the plasmon lies under 5 eV.", "At 633 nm, by axis, ε is 9.2 + 3.3i at 10° from a, 11 + 5.0i nearly perpendicular to the ab plane and 11 + 12i along b. Depending on the polarisation, the reflectance runs from 27 to 40%, a contrast of 12 points by the unrounded values.", "Between 0.5 and 5 eV, a small sphere of it in water absorbs with its most prominent peak at 0.91 eV, where its cross-section for each volume is 14 μm² per μm³ and ε is −3.4 + 2.4i for the polarisation that absorbs most. By 5 eV that cross-section has risen further, to 48. The sphere's plasmon needs ε₁ near −3.5 and a small ε₂.", "From 0.34 eV to 0.94 eV the crystal is hyperbolic: ε₁ is negative for one polarisation and positive for another, and in both larger in size than ε₂. The loss matters least at 0.62 eV, where ε is −20 + 4.6i along b and 7.9 + 0.30i at 37° from a. Its lower end is set by the positive ε₁, where ε is 5.2 + 5.3i at 26° from c. Its upper end is set by the negative ε₁, where ε is −2.3 + 2.4i along b.", "Its free electrons move almost only along one direction. Such a metal often opens a gap by a Peierls distortion, which needs a larger cell or less symmetry than the relaxation allows."]}, "run_times": {"this_property": ["r²SCAN+rVV10 single point with independent-particle optics (14 atoms, 168 k-points, 129 empty bands): 74 min on 16 vCPUs (AMD EPYC)."]}}